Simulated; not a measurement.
{"formula": "MnAl", "space_group": "Pmma", "property": "Bader charges", "method": {"name": "r²SCAN, with Bader's analysis of the density", "program": "our DFT code", "known_error": "In our tests on over 100 crystals, our DFT code's and VASP's mean charges of an element differed by 0.01 e in the median, and by about 0.3 e at most, in perchlorates, where our DFT code's match a calculation with all the electrons."}, "notes": ["A Bader charge is not an oxidation state: in a salt it's usually smaller, and in an alloy it also counts how the atoms share the space.", "Our own script averages the atoms' charges, and gives any maximum of the density on a bond between two like atoms of a non-metal or metalloid to those atoms.", "Electrons between the atoms, as in an electride, count as an atom's unless the density has a maximum there.", "The remaining notes are on the crystal's structure and ground state.", "r²SCAN can give a metal moments that are too large, or that the real one lacks, and can choose the wrong order.", "r²SCAN's large moments on Mn made several metals' volumes over 5% too large in our tests."], "caution": "The crystal's structure or ground state is in some doubt; see the notes after the results.", "structure": {"cell": {"a": 4.36, "b": 2.838, "c": 4.546}, "sites": [["Mn", "2e", 0.25, 0, 0.1928], ["Al", "2f", 0.25, 0.5, 0.6932]], "relaxed_in": "r²SCAN", "starting_structure": "a calculated one from the Open Quantum Materials Database"}, "values": {"mean_charges_e": {"Mn": -0.45, "Al": 0.45}, "mean_basin_volumes_Å3": {"Mn": 15.7, "Al": 12.4}}, "ground_state": {"method": "r²SCAN", "program": "our DFT code", "energy_above_hull_meV_per_atom": 32, "magnetic_order": "antiferromagnetic"}, "notes_on_the_results": {"notes": ["The remaining notes are on the crystal's structure and ground state.", "The crystal lies 32 meV per atom above another structure of this formula, one from the Materials Project in space group P4/mmm."]}, "run_times": {"this_property": ["Our DFT code, r²SCAN single point with Bader charges (8 atoms, 768 k-points, spin-polarised): 16 s on 16 vCPUs (AMD EPYC)."]}}